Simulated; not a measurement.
{"formula": "ScCr2HfS6", "space_group": "R3", "property": "orbital make-up of the electronic states", "method": {"name": "r²SCAN, with Löwdin's projections of the states", "program": "our DFT code", "known_error": "In our tests on 61 crystals, our DFT code and VASP agreed within 0.05 eV on a centre and 1 point on a share nine times in ten, but another choice of orbitals often changes a share by 10 to 60% of itself, and typically moves a centre by 0.1 eV, or by 0.3 for an early metal's d and 0.7 for a metal's p."}, "notes": ["Our DFT code projects the states on free atoms' orbitals, made orthogonal by Löwdin's method, and our own script averages over energy, so counts and shares are approximate.", "A shell's centre is the mean energy of the middle 80% of its filled states, over all its element's atoms, and its marks are the means around their 10% and 90% points. Its count includes its share of the bonds, so a formally empty shell has one too.", "Energies are from the Fermi level, and states are counted down to −17 eV. A shell may have gaps between its marks, so its centre is a mean and needn't be a level. Weight in a distant band can pull a mark far out, and the centre too.", "Densities of states are of both spins, and are converged to about 5%, except beside narrow peaks and in dips. Those at the Fermi level are averaged over about 0.1 eV, so beside a steep edge they take in its tail.", "The rest of the states lies in shells that aren't named, such as most elements' outer s, or in no orbital, as between the atoms. Most metals' empty p shells aren't projected on, so their neighbours' counts and shares take in part of that weight.", "The d shell of Sc is wide enough to take in part of the neighbours' states, so its weight in the filled states and at the Fermi level can be too high.", "These states are calculated without spin–orbit coupling, which would split Hf 5d.", "The remaining notes are on the crystal's structure and ground state.", "Without a U, r²SCAN can turn an insulating sulfide or selenide with moments into a metal, as r²SCAN did GaV₄S₈ in our tests, though most such metals had no gap in HSE06 either.", "r²SCAN can give a metal moments that are too large, or that the real one lacks, and can choose the wrong order."], "caution": "The crystal's structure or ground state is in some doubt; see the notes after the results.", "values": {"filled_shells": {"Sc 3d": {"electrons_per_atom": 1.6, "centre_eV": null, "lower_mark_eV": null, "upper_mark_eV": -2.2}, "Cr 3d": {"electrons_per_atom": 4.7, "centre_eV": -2.93, "lower_mark_eV": -5.7, "upper_mark_eV": -1.2}, "Hf 5d": {"electrons_per_atom": 2.6, "centre_eV": null, "lower_mark_eV": null, "upper_mark_eV": -2.5}, "S 3p": {"electrons_per_atom": 4.7, "centre_eV": -4.01, "lower_mark_eV": -5.9, "upper_mark_eV": -2.1}}, "states_at_the_fermi_level_per_eV_per_atom": 0.34, "mean_states_per_eV_per_atom_in_ranges_from_the_fermi_level": {"−1.5 to 0 eV": 0.13, "−0.3 to 0 eV": 0.31, "0 to 0.3 eV": 0.31, "0 to 1.5 eV": 0.56}, "shares_at_the_fermi_level_percent": {"Cr 3d": 55, "S 3p": 25, "Hf 5d": 8, "Sc 3d": 3, "the rest": 9}, "states_at_the_fermi_level_per_eV_per_atom_of_its_element": {"Sc 3d": 0.12, "Cr 3d": 0.95, "Hf 5d": 0.27, "S 3p": 0.14}}, "structure": {"cell": {"a": 6.257, "c": 17.271}, "sites": [["Sc", "3a", 0, 0, 0], ["Cr", "3a", 0, 0, 0.187], ["Cr", "3a", 0, 0, 0.6882], ["Hf", "3a", 0, 0, 0.5018], ["S", "9b", 0.0246, 0.3475, 0.7636], ["S", "9b", 0.0309, 0.6858, 0.2628]], "relaxed_in": "r²SCAN", "starting_structure": "a calculated one from the Alexandria database"}, "ground_state": {"method": "r²SCAN", "program": "our DFT code", "energy_above_hull_meV_per_atom": 67, "magnetic_order": "ferromagnetic"}, "notes_on_the_results": {"notes": ["Part of Sc 3d lies far down, among the s bands, which pull its lower mark down to −11.0 eV, and can pull its centre too, which comes out at −4.45 eV, so neither is given as a value.", "Part of Hf 5d lies far down, among the s bands, which pull its lower mark down to −13.3 eV, and can pull its centre too, which comes out at −5.42 eV, so neither is given as a value.", "Within 1.5 eV of the Fermi level the density of states, per eV and atom and averaged over about 0.1 eV, is highest (0.92) at +1.30 eV. Unaveraged, it is under 0.002, as in a gap or a very light band, from about −1.28 to −0.38 eV.", "The remaining notes are on the crystal's structure and ground state.", "The Cr ions lie on a symmetry axis and, by a rough count from the net moment, may have their d level partly filled, and no run started from a Jahn–Teller distortion that alternates from ion to ion. So r²SCAN could have missed a gap that needs such a distortion, or an order of the orbitals or charges."]}, "run_times": {"this_property": ["Our DFT code, r²SCAN single point with density of states (10 atoms, 7×7×7 k-mesh, 13×13×13 k-mesh for the density of states, spin-polarised): 1.9 min on 16 vCPUs (AMD EPYC)."]}}